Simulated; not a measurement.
{"formula": "YWFe11", "space_group": "Imm2", "property": "plasma frequency and Fermi velocity", "method": {"name": "r²SCAN", "program": "The DFT code and BoltzTraP2 26.3.1", "known_error": "In our tests on 28 metals, its plasma frequencies missed the measured ones by 13% in the median and were mostly too high, most of all in the magnets Fe and FeSn, at 1.7 and 2.6 times the measured."}, "notes": ["BoltzTraP2 interpolated the bands from 530 irreducible k-points. The sums over the Fermi surface are at 300 K, without spin–orbit coupling. The plasma frequency is Drude's, unscreened. All electrons are taken to have one mean free path λ, which isn't calculated. Correlations that make electrons heavier are left out.", "These are the figures of the magnetic order that is given, and can change much with that order.", "The remaining notes are on the crystal's structure and ground state.", "r²SCAN puts the magnetic metals Cr, Fe and Co too low in energy beside many of their compounds, so one that has been made can seem unstable, most of all where that element is among its competing phases.", "The magnetic orders were compared without spin–orbit coupling, which is strong on W, and can change which is lowest.", "r²SCAN can give a metal moments that are too large, or that the real one lacks, and can choose the wrong order."], "values": {"plasma_frequency_eV": 2.44, "rms_fermi_velocity_1e5_m_per_s": 2.24, "resistivity_times_mean_free_path_1e-16_ohm_m2": 20.3, "lowest_plasma_frequency_eV": 2.2, "highest_plasma_frequency_eV": 2.56, "resistivity_times_mean_free_path_along_best_axis_1e-16_ohm_m2": 18.9, "resistivity_times_mean_free_path_along_worst_axis_1e-16_ohm_m2": 23.0, "spin_polarisation_of_current_percent": 28}, "structure": {"cell": {"a": 4.785, "b": 8.466, "c": 8.568}, "sites": [["Y", "2a", 0, 0, 0], ["W", "2a", 0, 0, 0.3712], ["Fe", "2a", 0, 0, 0.6499], ["Fe", "2b", 0, 0.5, 0.2752], ["Fe", "2b", 0, 0.5, 0.7365], ["Fe", "4d", 0, 0.2864, 0.5093], ["Fe", "4d", 0, 0.3565, 0.0088], ["Fe", "8e", 0.249, 0.2492, 0.7563]], "relaxed_in": "r²SCAN", "starting_structure": "a guess, made by putting other elements into another crystal's structure, and relaxing or resizing it with learned potentials"}, "ground_state": {"method": "r²SCAN", "program": "dft", "energy_above_hull_meV_per_atom": 61, "magnetic_order": "ferrimagnetic"}, "notes_on_the_results": {"notes": ["The plasma frequency is 2.56 eV along c, 2.54 along a and 2.20 along b, with a root mean square of 2.44.", "The resistivity times λ is 18.9 × 10⁻¹⁶ Ω m² along c, 19.5 along a and 23.0 along b, with a harmonic mean of 20.3.", "The mean plasma frequency is 1.95 eV for the majority spin and 1.46 eV for the minority spin, which add in squares. In these sums the two spins have 0.34 and 0.27 states per eV and atom, with root-mean-square velocities of 2.40 and 2.01 × 10⁵ m/s. With one relaxation time, the current's spin polarisation is 28%, in favour of the majority spin."]}, "run_times": {"this_property": ["r²SCAN single point with band energies, 6 runs (13 atoms, 540 k-points, spin-polarised): from 43 s (bands at 89 k-points) to 1.7 min (bands at 320 k-points) on 16 vCPUs (AMD EPYC), summing to 7.8 min.", "BoltzTraP2, band interpolation and Boltzmann transport, 3 runs (13 atoms, 15 bands): from 7 s (89 irreducible k-points) to 8 s (530 irreducible k-points) on 4 vCPUs (AMD EPYC), summing to 23 s.", "Together these used 2.1 vCPU-hours."]}}